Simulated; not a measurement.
{"formula": "LaAu2Al3", "space_group": "C2/m", "property": "orbital make-up of the electronic states", "method": {"name": "r²SCAN, with Löwdin's projections of the states", "program": "our DFT code", "known_error": "In our tests on 61 crystals, our DFT code and VASP agreed within 0.05 eV on a centre and 1 point on a share nine times in ten, but another choice of orbitals often changes a share by 10 to 60% of itself, and typically moves a centre by 0.1 eV, or by 0.3 for an early metal's d and 0.7 for a metal's p."}, "notes": ["Our DFT code projects the states on free atoms' orbitals, made orthogonal by Löwdin's method, and our own script averages over energy, so counts and shares are approximate.", "A shell's centre is the mean energy of the middle 80% of its filled states, over all its element's atoms, and its marks are the means around their 10% and 90% points. Its count includes its share of the bonds, so a formally empty shell has one too.", "Energies are from the Fermi level, and states are counted down to −12 eV, or −17 for La 5d and Al 3p. A shell may have gaps between its marks, so its centre is a mean and needn't be a level. Weight in a distant band can pull a mark far out, and the centre too.", "Densities of states are of both spins, and are converged to about 5%, except beside narrow peaks and in dips. Those at the Fermi level are averaged over about 0.1 eV, so beside a steep edge they take in its tail.", "The rest of the states lies in shells that aren't named, such as most elements' outer s, or in no orbital, as between the atoms. Most metals' empty p shells aren't projected on, so their neighbours' counts and shares take in part of that weight.", "The d shell of La is wide enough to take in part of the neighbours' states, so its weight in the filled states and at the Fermi level can be too high.", "The f shell of La is empty in the free atom, so its count is mixed in from other states, and its weight in the filled states and at the Fermi level depends much on the projection.", "These states are calculated without spin–orbit coupling, which would split Au 5d."], "values": {"filled_shells": {"La 5d": {"electrons_per_atom": 2.2, "centre_eV": -2.38, "lower_mark_eV": -6.5, "upper_mark_eV": -0.3}, "La 4f": {"electrons_per_atom": 0.2, "centre_eV": -1.98, "lower_mark_eV": -5.7, "upper_mark_eV": -0.2}, "Au 5d": {"electrons_per_atom": 9.5, "centre_eV": -5.62, "lower_mark_eV": -6.8, "upper_mark_eV": -4.3}, "Al 3p": {"electrons_per_atom": 2.3, "centre_eV": -3.42, "lower_mark_eV": -7.7, "upper_mark_eV": -0.6}}, "states_at_the_fermi_level_per_eV_per_atom": 0.32, "mean_states_per_eV_per_atom_in_ranges_from_the_fermi_level": {"−1.5 to 0 eV": 0.47, "−0.3 to 0 eV": 0.38, "0 to 0.3 eV": 0.31, "0 to 1.5 eV": 0.31}, "shares_at_the_fermi_level_percent": {"Al 3p": 39, "La 5d": 35, "Au 5d": 7, "La 4f": 4, "the rest": 15}, "states_at_the_fermi_level_per_eV_per_atom_of_its_element": {"La 5d": 0.67, "La 4f": 0.071, "Au 5d": 0.069, "Al 3p": 0.25}}, "structure": {"cell": {"a": 16.951, "b": 4.287, "c": 10.279, "beta": 105.18}, "sites": [["La", "2a", 0, 0, 0], ["La", "4i", 0.1564, 0, 0.7055], ["Au", "4i", 0.1997, 0, 0.1167], ["Au", "4i", 0.3521, 0, 0.5423], ["Au", "4i", 0.4785, 0, 0.2237], ["Al", "2d", 0, 0.5, 0.5], ["Al", "4i", 0.0449, 0, 0.3615], ["Al", "4i", 0.212, 0, 0.3767], ["Al", "4i", 0.3354, 0, 0.0399], ["Al", "4i", 0.3694, 0, 0.7999]], "relaxed_in": "r²SCAN", "starting_structure": "a calculated one from the Alexandria database"}, "ground_state": {"method": "r²SCAN", "program": "our DFT code", "energy_above_hull_meV_per_atom": 33, "magnetic_order": "none"}, "notes_on_the_results": {"notes": ["Within 1.5 eV of the Fermi level the density of states, per eV and atom and averaged over about 0.1 eV, is highest (0.55) at the upper end of that range. Within 1.5 eV of the Fermi level it is lowest (0.25) at +0.90 eV."]}, "run_times": {"this_property": ["Our DFT code, r²SCAN single point with density of states (18 atoms, 324 k-points, 1,792-point k-mesh for the density of states): 2.0 min on 16 vCPUs (AMD EPYC)."]}}